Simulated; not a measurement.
{"step": "CH2C* → CHC* + H*", "face": "CoSi₂(110)", "about": "Part of a network of reactions for the thermal atomic layer deposition of CoSi2 on itself. The slab was cut from the crystal at rev-vdW-DF2's lattice (a = 5.349 Å), and is 7.6 Å thick, with its lowest 60% of atoms held and Co and Si outermost. In rev-vdW-DF2 its surface energy is 16% above that of the lowest face that was tried, (111), at chemical potentials midway between those of the film's equilibria with its two neighbouring solids. In rev-vdW-DF2's tests of this slab with Cl, CO and an adatom, a finer k-mesh than the energies' moved an energy of adsorption by up to 0.03 eV (1.8%), a wider cell (where the site was the same) by 0.02 eV (1.3%), and more held layers by 0.03 eV (1.8%), where the percentages are of those energies' mean size.", "method": "Plane-wave PAW DFT in our DFT code. rev-vdW-DF2 made the structures and vibrations, from starts that learned potentials proposed, and r²SCAN+rVV10, optB88-vdW and RPBE are single points on those structures. optB88-vdW is close kin to rev-vdW-DF2, so their agreement shows little, and RPBE has no dispersion, so it binds large fragments too weakly. A star marks what is adsorbed. Each fragment is alone in its cell on a clean face, where a film that grows is crowded and rough. Energies are electronic, with no zero-point energy unless they say so. The slab is Co30Si60, with its lowest 54 atoms held, in a cell of 1.21 nm² by 25 Å, with a dipole correction. Its k-mesh is 2×2 shifted for structures and 3×3 shifted for energies, which are extrapolated from a Gaussian smearing of 0.2 eV. Each energy had a search for lower electronic states. rev-vdW-DF2's also tested for a magnet, and the other methods have spin only where it found one. Wavenumbers are with the slab held still, so by the reduced mass the stretch of a bond to one of its atoms is too low, by up to about half where that atom is much the lighter. Reactants and products are each at their lowest found, and apart, from runs that aren't among those timed here. Atoms count as bonded within 1.22 times the sum of their covalent radii plus 0.1 Å, and hollows of different stacking aren't told apart.", "search": "The learned potential PET-MAD began 18 scans and 40 guesses with the bonds half made, and refined the lowest, which it also tried at 24 other places. Another learned potential climbed from 32 copies of the lowest tops. DFT tried 3 of the lowest paths, and a lower one may exist. Moves between sites and conformers are taken to be faster than the step. One calculator jumped between all these structures, which is the likely cause of any warning on its trajectory's energy.", "known_errors": ["Against 15 barriers of small molecules on Ru, Rh, Ir and NiAl, derived from measurements (three are those of functionals that match molecular beams, one of them RPBE), the mean absolute error was 0.41 eV (46% of the mean size) in rev-vdW-DF2, 0.50 (55%) in r²SCAN+rVV10, 0.35 (39%) in optB88-vdW and 0.16 (18%) in RPBE. On average rev-vdW-DF2 put the 7 from the gas 0.56 eV (77%) too low, the 5 splittings on the surface 0.29 eV (31%) too low and the 3 recombinations 0.28 eV (22%) too high. In rev-vdW-DF2, 29 differences between them of over 0.2 eV (0.87 on average) were 58% off, and 86% had the right sign. So rev-vdW-DF2 missed our pass mark (0.2 eV and 25%, with differences under 50% off and 85% right in sign). RPBE met it. Trends between faces are barely tested. No measured case had a halogen, a precursor or a large ligand, or was on Mo or a silicide.", "A random 162 steps were searched again on PET-MAD alone, about three times as hard and from another seed. In rev-vdW-DF2 its top was over 0.1 eV lower (about 14% of a typical barrier) in 24, and that much higher in 11. Only 10 of the lower ones were converged saddles that lead to the products, and those were at most 0.5 eV lower.", "As a test of the program alone, VASP made r²SCAN+rVV10 single points on the same structures for 1099 steps of smaller fragments without spin. Its barriers differed from our DFT code's by a mean 0.004 eV (0.6% of their mean size), and by at most 0.03."], "outcome": "The top is a saddle that was converged on DFT's forces, with a negative curvature along its mode. DFT relaxations from its two sides gave the structures before and after it. Those could stop at 0.05 eV/Å, so either may be a shelf and no true minimum.", "top_above_the_reactants_eV": {"rev-vdW-DF2": 1.16, "r²SCAN+rVV10": 0.96, "optB88-vdW": 1.36, "RPBE": 1.21, "range": "0.40 eV, 34% of their mean size (0.40 eV without RPBE)"}, "reaction_energy_eV": {"rev-vdW-DF2": 0.41, "r²SCAN+rVV10": 0.14, "optB88-vdW": 0.56, "RPBE": 0.53, "range": "0.42 eV, 102% of their mean size (0.42 eV without RPBE)", "signs": "agree"}, "rates": {"about": "By transition-state theory, at kT/h over the highest in free energy of the top and the two sides, with no tunnelling, diffusion or count of equivalent paths. Where two fragments meet, a constant is per site, and is to be multiplied by both coverages. The adsorbate's atoms vibrate harmonically on a rigid slab, with imaginary modes and those under 50 cm⁻¹ raised to that, which understates the entropy of what is loosely bound.", "°C": [200, 300, 400], "forward": {"rev-vdW-DF2_zero_point_change_to_the_top_eV": -0.16, "rev-vdW-DF2_prefactor_over_the_top_at_300_°C_per_s": "6.5e+12", "log10_rate_constant_per_s": {"rev-vdW-DF2": [2.1, 4.0, 5.4], "r²SCAN+rVV10": [4.2, 5.8, 6.9], "optB88-vdW": [0.0, 2.3, 3.9], "RPBE": [1.6, 3.6, 5.1], "range": [4.2, 3.5, 3.0], "range_without_RPBE": [4.2, 3.5, 3.0]}}, "backward": {"rev-vdW-DF2_zero_point_change_to_the_top_eV": -0.03, "rev-vdW-DF2_prefactor_over_the_top_at_300_°C_per_s": "5.8e+12", "log10_rate_constant_per_s": {"rev-vdW-DF2": [5.0, 6.4, 7.4], "r²SCAN+rVV10": [4.3, 5.8, 6.9], "optB88-vdW": [4.5, 6.0, 7.0], "RPBE": [5.8, 7.1, 7.9], "range": [1.5, 1.3, 1.0], "range_without_RPBE": [0.7, 0.6, 0.5]}}}, "in_rev-vdW-DF2": {"apart": {"CH2C*": "C to 1 Co and 2 Si; C to 1 Co", "CHC*": "C to 1 Co and 1 Si (×2)", "H*": "H to 1 Co and 1 Si"}, "along_the_path": {"before": {"eV_against_the_top_on_the_structures_mesh": -1.05, "parting_C2–H4_Å": 1.09, "bonded": "C to 2 Co and 2 Si; C to 1 Co"}, "top": {"eV_against_the_top_on_the_structures_mesh": 0.0, "parting_C2–H4_Å": 1.55, "bonded": "C to 2 Co and 2 Si; C to 1 Co and 1 Si; H to 1 Co"}, "after": {"eV_against_the_top_on_the_structures_mesh": -0.18, "parting_C2–H4_Å": 2.14, "bonded": "C to 2 Co and 2 Si; C to 1 Co and 1 Si; H to 1 Co and 1 Si"}}, "at_the_top": {"bonds_to_the_slab_Å": {"C1–Si(s)": [1.8, 2.09], "C1–Co(s)": [1.96, 2.07], "C2–Si(s)": [1.92], "C2–Co(s)": [2.03], "H4–Co(s)": [1.56]}, "own_bonds_Å": {"C1–C2": 1.42, "C2–H3": 1.09}, "bader_charge_e": -1.9, "bader_charges_e": {"C1": -1.25, "C2": -0.67, "H3": 0.11, "H4": -0.09}, "work_function_eV": {"clean": 5.09, "with_it": 4.77}, "d_band_centre_of_the_bonded_atoms_when_clean_eV": -1.17, "largest_move_of_a_slab_atom_Å": 0.68, "wavenumbers_cm-1": "843i 314 387 432 478 533 552 833 988 1229 1753 3064", "structure_Å": "C1 0.00 0.00 0.91; C2 -1.23 0.36 1.52; H3 -1.45 0.43 2.59; H4 -1.90 1.72 1.18; Co(s) 0.45 -1.68 0.01; Co(s) -0.79 1.72 0.08; Si(s) 1.43 0.63 0.01; Si(s) -1.71 -0.98 0.23"}}, "run_times": ["a search for a fragment's poses with the learned potential PET-MAD (94 atoms): 275 s on 16 vCPUs (AMD EPYC).", "a search for a step's saddles with the learned potential PET-MAD (94 atoms): 1,053 s on 16 vCPUs (AMD EPYC).", "rev-vdW-DF2 search for a saddle and its ends in our DFT code, with the learned potential PET-MAD choosing the steps (94 atoms): 960 s on 16 vCPUs (Intel Xeon).", "rev-vdW-DF2 relaxation of a slab in our DFT code (90 atoms): 25 s on 16 vCPUs (AMD EPYC).", "rev-vdW-DF2 single point on a slab in our DFT code, with a search for lower electronic states, 3 runs (90 to 94 atoms): 59 to 470 s each on 16 vCPUs (AMD EPYC, Intel Xeon).", "r²SCAN+rVV10 single point on a slab in our DFT code, with a search for lower electronic states, 2 runs (90 to 94 atoms): 132 to 173 s each on 16 vCPUs (AMD EPYC).", "optB88-vdW single point on a slab in our DFT code, with a search for lower electronic states, 2 runs (90 to 94 atoms): 59 to 154 s each on 16 vCPUs (AMD EPYC, Intel Xeon).", "RPBE single point on a slab in our DFT code, with a search for lower electronic states, 2 runs (90 to 94 atoms): 38 to 66 s each on 16 vCPUs (AMD EPYC, Intel Xeon).", "searches for saddles and their ends with a learned potential, and not DFT (94 atoms): 18 s on one shared H100.", "rev-vdW-DF2 force constants of an adsorbate by finite differences in our DFT code (94 atoms): 559 s on 16 vCPUs (Intel Xeon)."]}